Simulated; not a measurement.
{"formula": "Mg3Al2Si3O12", "space_group": "Ia-3d", "property": "an insulator's quasiparticle gap, as photoemission measures it", "method": {"name": "G₀W₀, starting from the crystal as relaxed in r²SCAN", "program": "dft", "settings": {"start": "PBE"}, "as_run": ["G₀W₀ from PBE, by the DFT code, on the structure that r²SCAN relaxed in the DFT code, with the screening's full dependence on frequency and without spin–orbit coupling or phonons."], "by_quantity": ["band gap, least direct gap: G₀W₀ from PBE"], "in_general": "One step of many-body perturbation theory corrects a starting functional's band edges for screened exchange and correlation. Excitons, phonons and spin–orbit coupling, which usually lower absorption edges, are left out. Started from r²SCAN it averaged 0.1 eV above 24 simple solids' measured gaps, and started from HSE06 0.3, scattering by 0.2. From r²SCAN, shallow filled d levels left gaps too narrow, by 1.4 eV in CuCl and 0.5 in ZnO, probably partly because our basis is incomplete. The DFT code calculates the quasiparticle levels. Our own scripts extrapolate them in plane waves and k-points, interpolate the corrections onto the crystal's denser bands, and for heavy atoms may estimate spin–orbit coupling from its effect in r²SCAN.", "caveats": ["One step of GW depends on its start. From PBE it usually leaves gaps too narrow, most with shallow filled d levels, or where it more than doubles PBE's gap."]}, "notes": ["G₀W₀ from PBE, by the DFT code, on the structure that r²SCAN relaxed in the DFT code, with the screening's full dependence on frequency and without spin–orbit coupling or phonons."], "structure": {"cell": {"a": 11.449}, "sites": [["Mg", "24c", 0.125, 0, 0.25], ["Al", "16a", 0, 0, 0], ["Si", "24d", 0.375, 0, 0.25], ["O", "96h", 0.033, 0.5506, 0.3467]], "relaxed_in": "r²SCAN", "starting_structure": "a measured one from the Crystallography Open Database"}, "values": {"band_gap_by_G₀W₀_from_PBE_in_eV": 8.23, "least_direct_gap_by_G₀W₀_from_PBE_in_eV": 8.29, "excess_of_the_least_direct_gap_over_the_band_gap_by_G₀W₀_from_PBE_in_eV": 0.05}, "notes_on_the_results": {"notes": ["Band gap by G₀W₀: 8.23 eV, indirect, from H to Γ. The least direct gap is 8.29 eV, at Γ. Other k-points, in another valley or along a flat band, lie so near an edge in energy that whether the gap is direct is too close to tell. Taken at face value, the valence band is 0.03 eV lower at a point near k = (0.5, 0.1, 0) than at H. Here k is in the reciprocal axes of the conventional cell.", "In PBE, G₀W₀'s two edge states lie 5.24 eV apart. With bare exact exchange in place of PBE's exchange and correlation they would lie 15.8 eV apart, so screening takes back 7.6 eV. The quasiparticles' weights Z are 0.80 at the top and 0.85 at the bottom.", "Convergence: 8 k-points, with the screening and the empty bands cut off at 100 eV, give an unconverged 7.67 eV. Extrapolating the mesh, from 2 and 8 points, changes that by −0.01 eV. Extrapolating the basis, by runs with harder PAW files and cutoffs of up to 260 eV on a coarser mesh, and by a remainder that is fitted to higher cutoffs in small cells, changes it by +0.57 eV. The numerical error is about ±0.09 eV, mostly from the basis."], "on_the_method": {"caveats": ["The numerical error is about ±0.09 eV, mostly from the basis."], "uncertainty_of_the_calculation": {"band gap": "0.09 eV"}}}, "run_times": {"this_calculation": ["G₀W₀@PBE quasiparticle energies with their ground state, 3 runs (80 atoms): from 4.3 min (2 k-points, 1,944 bands, 100 eV screening cutoff) to 27 min (2×2×2 k-mesh, 1,944 bands, 100 eV screening cutoff) on 16 vCPUs, summing to 40 min.", "G₀W₀@PBE quasiparticle energies with their ground state (80 atoms, 1 k-point, 1,944 bands, 100 eV screening cutoff): 5.6 min on 4 vCPUs (AMD EPYC).", "G₀W₀@PBE quasiparticle energies with their ground state, 2 runs (80 atoms, 1 k-point): 5.2 min (3,883 bands, 165 eV screening cutoff) and 25 min (7,415 bands, 260 eV screening cutoff) on 60 vCPUs (AMD EPYC).", "Together these used 41 vCPU-hours."]}}